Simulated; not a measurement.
{"material": "amorphous SiO₂/largely crystalline HfO₂ with an oxide layer of 75% Al and 25% Gd", "family": "dipole layers between amorphous silica and largely crystalline hafnia", "design": {"dopant": "Al", "codopant": "Gd", "share": 25}, "added_cations_1e14_per_cm2": {"Al": 5.44, "Gd": 1.81}, "method": "Learned potentials made this structure. NEP89 quenched the two films, and PET-MAD relaxed them, and then, with every mass set to 25 u, melted the middle of the stack at 5000 K, held it at 3200 K for 4.5 ps, cooled it to 1400 K in 9 ps and then to 100 K, and relaxed it. r²SCAN in VASP at 420 eV (PAW, Γ point, dipole correction) then relaxed it for up to 12 steps, towards 0.12 eV/Å. Atoms tagged 0 stayed where the potentials put them, and those tagged 2 moved as one body. A threshold shift is the vacuum step of a blank, which is the same stack with a layer of HfO₂, less this stack's. The learned potential is poor for open 4f shells, so it melted Y in place of Gd, and only the DFT relaxation tells the two apart. There Gd is trivalent, with its 4f electrons held in the core, so their levels are left out of the gap. Our DFT code has no PAW file of Eu, Gd or Yb with 4f in the core, so VASP calculated these cells. The undoped ones are our DFT code's.", "check_against_measurements": "This method missed its check: for six elements, differences between mean shifts were 0.32 V off, where 0.25 was allowed and predicting no change gives 0.44. That supports a large change's direction, and not its size. The other quantities are unchecked. Measured with Al alone, in other stacks: +40 mV for each 10¹⁴/cm² (Suarez-Segovia et al., IEEE Electron Device Letters), and +0.12 V for 0.56 nm of its oxide (Zheng et al., IEEE Transactions on Electron Devices, 2022). Measured with Gd alone, in other stacks: about −0.35 V from a cap of unknown dose, though +0.11 V without the gate's silicon overlayer (Caraveo-Frescas et al., Applied Physics Letters, 2012).", "limits": "There is no silicon channel, gate metal or fixed charge, and the layer was put at the interface by hand. The potentials have no explicit long-range electrostatics. PET-MAD's energies favour large dipoles more than r²SCAN's do, so it probably exaggerates differences between layers. The slab's free faces can set its gap. The melt's height is fixed by an assumed volume for each oxide, which the added thickness mostly repeats.", "note": "This is one small glass. Its step scatters from glass to glass by 0.6 to 1.2 V, depending on the layer, so only the mean of many is a prediction. A state's shares are of its weight inside VASP's PAW spheres, and another division would give other shares.", "zero_of_the_shifts": "The blank only adds HfO₂ to HfO₂, which should shift nothing, yet its vacuum step lies 0.26 ± 0.05 V from that of the stack with no layer, for an unknown cause. So the zero of these shifts is unsure by about that much, and those from the blank were mostly more negative than the measured ones. This layer's mean shift is negative from the blank and positive from the stack with no layer, so the calculation doesn't show which way it moves a threshold.", "threshold_shift_of_all_cells_V": {"mean": -0.094, "standard_error": 0.076, "cells": 127, "mean_from_the_stack_with_no_layer": 0.171}, "r2SCAN": {"vacuum_step_hafnia_less_silica_eV": -1.483, "slab_gap_eV": 4.1, "highest_filled_state_shares": {"O": 0.98, "Si": 0.0, "Hf": 0.01, "Al": 0.01, "Gd": 0.0}, "lowest_empty_state_shares": {"O": 0.16, "Si": 0.0, "Hf": 0.81, "Al": 0.01, "Gd": 0.02}, "threshold_shift_V": -0.042, "largest_force_left_eV_per_angstrom": 0.079, "dopants": {"Al": {"effective_coordination_number": 3.89, "oxygen_bond_angstrom": 1.761, "share_of_its_oxygens_on_Si": 0.53, "share_of_its_oxygens_on_Hf": 0.42}, "Gd": {"effective_coordination_number": 5.94, "oxygen_bond_angstrom": 2.326, "share_of_its_oxygens_on_Si": 0.42, "share_of_its_oxygens_on_Hf": 0.5}}, "Si_O_Si_bridges": 42, "oxygens_on_one_Si": 12, "O_O_bonds": 0}, "structure_from_the_learned_potentials": {"cell_angstrom": [10.5, 10.5, 29.0], "elements": "O Si Si O O O Si O O O O Si O Si Si O Si Si O O O Si Si O O O O O O O O O Si O O O Si Si O O O Si O O O O Si O Si O Si O O O O Si O O Si Si O O Si Si O O Si O Si O O O Hf O O Hf O O Hf O O O Hf Hf Hf O O Hf O O Hf O O Hf O O O Hf O O O O O O Hf Hf O O O O O O O O O O O Hf Hf O O O O O O Hf Hf O O Hf O O Hf Hf Hf O O O O Hf O Hf Hf Hf O Al O O O O Al Al Gd O Gd O Al O O O O Al O Al", "tags": "11011110011110101111101110110111100101000000001100000110011111001001000012212211222112212211122211111112211121121222122111212212221122222111122111111111111111111111", "positions_angstrom": [[1.368, 2.404, 9.838], [2.545, 8.607, 9.385], [0.545, 3.571, 9.036], [1.531, 3.188, 12.441], [0.094, 4.534, 10.22], [9.145, 2.255, 13.328], [4.558, 2.811, 14.636], [4.433, 6.752, 5.449], [5.133, 9.379, 5.945], [8.688, 10.316, 12.984], [4.816, 5.447, 9.652], [10.396, 5.655, 11.353], [8.509, 7.792, 13.861], [8.955, 9.348, 7.085], [4.216, 8.464, 13.93], [5.259, 4.156, 5.505], [0.265, 8.549, 11.047], [9.398, 9.056, 13.64], [0.209, 8.601, 12.682], [5.369, 0.579, 11.027], [8.96, 5.259, 12.003], [8.358, 6.497, 8.339], [4.361, 0.707, 12.32], [6.67, 6.418, 12.121], [3.427, 7.106, 13.331], [4.256, 7.725, 7.886], [8.444, 6.551, 9.953], [0.3, 7.021, 10.613], [6.817, 6.023, 8.263], [4.975, 1.656, 13.53], [9.389, 9.17, 10.574], [0.437, 3.748, 19.75], [5.429, 10.203, 9.648], [9.848, 2.943, 8.061], [9.446, 10.3, 8.299], [4.03, 9.738, 12.944], [4.066, 5.213, 5.883], [1.575, 1.961, 11.424], [5.896, 3.523, 7.915], [5.955, 1.586, 5.99], [10.474, 4.151, 5.772], [6.244, 3.152, 6.369], [1.408, 8.662, 8.122], [2.59, 8.597, 5.882], [10.284, 9.016, 6.16], [8.441, 7.936, 7.659], [7.654, 5.662, 11.131], [0.377, 0.937, 11.843], [6.064, 0.06, 6.603], [7.864, 3.404, 6.183], [1.165, 8.214, 6.589], [2.559, 4.74, 5.435], [1.379, 4.453, 7.938], [8.595, 1.127, 10.697], [3.005, 1.27, 11.654], [1.242, 4.994, 6.387], [0.971, 6.608, 6.418], [2.731, 6.979, 9.601], [9.292, 1.128, 12.207], [8.566, 10.278, 9.755], [7.024, 9.713, 9.66], [7.038, 4.383, 10.281], [9.262, 3.897, 6.847], [3.867, 6.323, 8.676], [3.978, 9.393, 9.68], [5.434, 0.229, 8.103], [4.122, 8.143, 6.288], [1.64, 9.223, 10.581], [6.134, 4.733, 8.976], [9.126, 5.378, 7.489], [7.634, 10.082, 6.446], [3.843, 5.244, 7.482], [3.72, 2.364, 17.475], [5.594, 7.643, 21.748], [5.593, 10.366, 21.555], [0.384, 2.334, 18.244], [9.094, 7.642, 21.747], [7.346, 5.156, 23.509], [0.306, 7.666, 18.205], [9.808, 4.063, 17.569], [9.096, 10.366, 21.555], [0.343, 2.716, 23.56], [9.094, 3.864, 23.136], [9.2, 4.96, 19.377], [0.747, 4.999, 16.417], [3.843, 5.157, 23.51], [9.092, 2.392, 21.747], [7.259, 2.184, 17.824], [3.843, 7.965, 23.562], [7.344, 2.715, 23.565], [9.064, 10.256, 19.496], [7.923, 2.363, 16.031], [10.475, 1.332, 16.189], [9.095, 9.113, 23.138], [0.344, 7.965, 23.561], [0.345, 10.407, 23.512], [1.328, 9.314, 17.415], [2.194, 4.994, 19.403], [1.994, 6.379, 17.912], [9.189, 9.172, 17.619], [0.308, 6.895, 16.117], [7.421, 8.992, 19.704], [0.307, 9.01, 19.735], [0.343, 5.157, 23.51], [2.095, 3.863, 23.136], [7.368, 7.672, 18.259], [3.886, 6.161, 19.91], [5.427, 1.214, 17.818], [7.344, 10.406, 23.512], [0.369, 1.04, 19.899], [7.31, 3.86, 18.954], [9.096, 5.116, 21.552], [4.112, 3.806, 18.904], [2.095, 10.366, 21.555], [5.595, 5.117, 21.554], [5.595, 2.392, 21.749], [7.18, 0.998, 19.816], [5.595, 3.863, 23.137], [7.344, 6.528, 22.036], [6.988, 5.754, 15.031], [1.939, 3.761, 17.591], [0.387, 6.265, 19.865], [2.095, 2.391, 21.747], [2.147, 1.248, 18.026], [3.844, 2.716, 23.562], [3.844, 1.276, 22.038], [5.607, 5.056, 19.474], [7.345, 7.965, 23.564], [2.093, 5.117, 21.553], [2.094, 9.113, 23.137], [7.319, 6.296, 19.914], [3.851, 0.926, 19.954], [0.343, 6.527, 22.035], [5.595, 9.113, 23.138], [0.343, 1.277, 22.037], [2.094, 7.643, 21.745], [3.844, 10.407, 23.513], [9.047, 1.389, 18.281], [4.261, 6.054, 15.854], [2.092, 10.222, 19.412], [3.664, 9.034, 19.101], [7.343, 1.277, 22.038], [3.844, 6.528, 22.036], [5.472, 10.23, 19.361], [2.013, 5.209, 14.769], [9.385, 2.366, 15.086], [3.23, 8.648, 15.255], [3.343, 2.2, 15.526], [9.078, 6.544, 18.09], [5.38, 3.435, 16.086], [0.981, 4.264, 13.603], [6.98, 6.961, 13.789], [3.894, 7.805, 17.212], [10.432, 3.836, 14.954], [1.35, 7.554, 14.314], [5.965, 6.084, 17.74], [5.797, 5.233, 16.099], [0.772, 5.756, 12.719], [5.819, 8.85, 17.717], [5.734, 8.14, 14.226], [10.346, 9.353, 14.928], [10.465, 10.085, 16.493], [4.368, 4.145, 13.769], [3.676, 5.622, 14.272]]}, "structure_after_r2SCAN": {"cell_angstrom": [10.5, 10.5, 29.0], "elements": "O Si Si O O O Si O O O O Si O Si Si O Si Si O O O Si Si O O O O O O O O O Si O O O Si Si O O O Si O O O O Si O Si O Si O O O O Si O O Si Si O O Si Si O O Si O Si O O O Hf O O Hf O O Hf O O O Hf Hf Hf O O Hf O O Hf O O Hf O O O Hf O O O O O O Hf Hf O O O O O O O O O O O Hf Hf O O O O O O Hf Hf O O Hf O O Hf Hf Hf O O O O Hf O Hf Hf Hf O Al O O O O Al Al Gd O Gd O Al O O O O Al O Al", "tags": "11011110011110101111101110110111100101000000001100000110011111001001000012212211222112212211122211111112211121121222122111212212221122222111122111111111111111111111", "positions_angstrom": [[1.402, 2.391, 9.786], [2.561, 8.601, 9.366], [0.545, 3.571, 9.036], [1.631, 3.139, 12.356], [0.051, 4.486, 10.228], [9.198, 2.246, 13.259], [4.65, 2.728, 14.531], [4.433, 6.752, 5.449], [5.133, 9.379, 5.945], [8.764, 10.295, 12.959], [4.819, 5.451, 9.653], [10.378, 5.647, 11.312], [8.56, 7.778, 13.857], [8.955, 9.348, 7.085], [4.314, 8.384, 13.816], [5.259, 4.156, 5.505], [0.271, 8.514, 10.975], [9.461, 9.02, 13.595], [0.222, 8.533, 12.604], [5.426, 0.574, 10.968], [8.958, 5.269, 12.006], [8.358, 6.497, 8.339], [4.411, 0.64, 12.248], [6.672, 6.423, 12.108], [3.558, 7.022, 13.191], [4.256, 7.725, 7.886], [8.446, 6.537, 9.955], [0.305, 6.986, 10.533], [6.817, 6.023, 8.263], [5.051, 1.545, 13.462], [9.387, 9.134, 10.539], [0.553, 3.62, 19.617], [5.449, 10.166, 9.62], [9.848, 2.943, 8.061], [9.446, 10.3, 8.299], [4.136, 9.645, 12.82], [4.066, 5.213, 5.883], [1.63, 1.906, 11.351], [5.896, 3.523, 7.915], [5.955, 1.586, 5.99], [10.474, 4.151, 5.772], [6.244, 3.152, 6.369], [1.408, 8.662, 8.122], [2.59, 8.597, 5.882], [10.284, 9.016, 6.16], [8.441, 7.936, 7.659], [7.65, 5.65, 11.126], [0.411, 0.906, 11.769], [6.064, 0.06, 6.603], [7.864, 3.404, 6.183], [1.165, 8.214, 6.589], [2.559, 4.74, 5.435], [1.379, 4.453, 7.938], [8.591, 1.097, 10.673], [3.043, 1.182, 11.589], [1.242, 4.994, 6.387], [0.971, 6.608, 6.418], [2.733, 6.974, 9.6], [9.334, 1.106, 12.154], [8.562, 10.25, 9.735], [7.034, 9.656, 9.625], [7.043, 4.372, 10.277], [9.262, 3.897, 6.847], [3.867, 6.323, 8.676], [3.996, 9.373, 9.675], [5.434, 0.229, 8.103], [4.122, 8.143, 6.288], [1.648, 9.21, 10.557], [6.134, 4.733, 8.976], [9.126, 5.378, 7.489], [7.634, 10.082, 6.446], [3.843, 5.244, 7.482], [3.837, 2.239, 17.36], [5.721, 7.492, 21.574], [5.72, 10.215, 21.38], [0.514, 2.224, 18.11], [9.221, 7.491, 21.572], [7.473, 5.005, 23.335], [0.436, 7.549, 18.073], [9.968, 4.003, 17.445], [9.223, 10.215, 21.381], [0.47, 2.565, 23.385], [9.221, 3.712, 22.962], [9.332, 4.849, 19.219], [0.916, 4.901, 16.299], [3.97, 5.006, 23.335], [9.219, 2.241, 21.572], [7.374, 2.056, 17.723], [3.97, 7.814, 23.387], [7.47, 2.564, 23.39], [9.197, 10.129, 19.336], [8.047, 2.284, 15.954], [10.598, 1.265, 16.09], [9.222, 8.962, 22.964], [0.472, 7.814, 23.387], [0.472, 10.256, 23.338], [1.483, 9.207, 17.305], [2.322, 4.863, 19.256], [2.113, 6.245, 17.777], [9.368, 9.11, 17.483], [0.429, 6.789, 16.022], [7.569, 8.861, 19.546], [0.437, 8.876, 19.604], [0.47, 5.006, 23.335], [2.222, 3.712, 22.962], [7.467, 7.532, 18.13], [4.007, 6.018, 19.756], [5.542, 1.094, 17.68], [7.471, 10.254, 23.338], [0.506, 0.899, 19.736], [7.435, 3.748, 18.804], [9.223, 4.965, 21.378], [4.248, 3.675, 18.764], [2.222, 10.214, 21.38], [5.722, 4.966, 21.379], [5.722, 2.241, 21.575], [7.297, 0.856, 19.66], [5.722, 3.712, 22.962], [7.47, 6.377, 21.862], [7.13, 5.679, 14.964], [2.078, 3.642, 17.469], [0.52, 6.128, 19.704], [2.222, 2.24, 21.572], [2.267, 1.138, 17.894], [3.971, 2.565, 23.388], [3.971, 1.125, 21.863], [5.723, 4.923, 19.322], [7.472, 7.814, 23.389], [2.22, 4.966, 21.379], [2.221, 8.962, 22.963], [7.418, 6.168, 19.76], [3.977, 0.806, 19.792], [0.47, 6.376, 21.861], [5.722, 8.962, 22.964], [0.47, 1.126, 21.862], [2.221, 7.492, 21.571], [3.971, 10.256, 23.338], [9.173, 1.309, 18.188], [4.382, 5.927, 15.68], [2.214, 10.093, 19.257], [3.794, 8.92, 18.983], [7.47, 1.126, 21.864], [3.97, 6.377, 21.861], [5.588, 10.104, 19.206], [2.13, 5.131, 14.63], [9.499, 2.309, 15.005], [3.303, 8.566, 15.12], [3.424, 2.135, 15.423], [9.195, 6.476, 17.991], [5.487, 3.334, 15.952], [1.06, 4.21, 13.496], [7.062, 6.919, 13.766], [4.02, 7.69, 17.06], [10.564, 3.749, 14.863], [1.438, 7.486, 14.196], [6.049, 5.972, 17.605], [5.91, 5.116, 15.972], [0.798, 5.714, 12.649], [5.945, 8.743, 17.596], [5.81, 8.077, 14.226], [10.466, 9.294, 14.841], [10.627, 10.012, 16.394], [4.47, 4.035, 13.62], [3.79, 5.523, 14.097]]}, "run_times": ["melt and quench of 2 cells with the learned potential PET-MAD, 64 runs (164 atoms): 2,095 to 5,584 s each on 4 vCPUs (AMD EPYC, Intel Xeon).", "r²SCAN relaxation in VASP, 128 runs (164 atoms): 663 to 18,390 s each on 16 vCPUs (AMD EPYC, Intel Xeon).", "HSE06 single point in VASP, 4 runs (164 atoms): 1,049 to 1,639 s each on 16 vCPUs (AMD EPYC, Intel Xeon)."]}